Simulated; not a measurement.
{"formula": "NaHgPS4", "space_group": "I-4", "property": "spin–orbit splittings at the band edges", "method": {"name": "r²SCAN with spin–orbit coupling", "program": "dft", "known_error": "In our tests on 11 semiconductors with no atom heavier than tellurium, r²SCAN's split-off energies were typically 5% under the measured ones (in Carrier and Wei, arXiv:cond-mat/0403409), while its gaps are usually too narrow, and its spin splittings have had only one test against measurement (Sakano et al., arXiv:1205.3005)."}, "notes": ["The bands, and so the gap, were made self-consistent with spin–orbit coupling, with no atom moved.", "Coordinates of k are in the reciprocal axes of the conventional cell.", "The remaining notes are on the crystal's structure and ground state.", "The gap in r²SCAN+rVV10 is typically 20 to 30% too narrow, by our tests."], "values": {"r²SCAN_gap_without_the_coupling_eV": 2.66, "r²SCAN_gap_with_the_coupling_eV": 2.65, "valence_top_at": "near k = (0.45, 0.51, 0)", "conduction_bottom_at": "Γ", "valence_spin_splitting_meV": 9, "valence_spin_splitting_coefficient_α_eV_Å": 0.12, "conduction_spin_splitting_meV": 0, "conduction_spin_splitting_coefficient_α_eV_Å": "under 0.05"}, "structure": {"cell": {"a": 6.374, "c": 9.01}, "sites": [["Na", "2a", 0, 0, 0], ["Hg", "2b", 0, 0, 0.5], ["P", "2c", 0, 0.5, 0.25], ["S", "8g", 0.1897, 0.2911, 0.3593]], "relaxed_in": "r²SCAN+rVV10", "starting_structure": "a calculated one from the Alexandria database"}, "ground_state": {"method": "r²SCAN+rVV10", "program": "dft", "energy_above_hull_meV_per_atom": 44, "magnetic_order": "none"}, "notes_on_the_results": {"notes": ["Without the coupling, neither edge is a threefold level that lies clear of the other bands, so no split-off energy is given.", "Spins at the valence edge: the band's two branches lie 9.2 meV apart. The edge lies 0.052 Å⁻¹ from the zone-boundary point k = (0.5, 0.5, 0), where time reversal makes them meet, and 2.7 meV higher than the band there. Near that point they part by 2αk, with a linear coefficient α of 0.12 eV Å roughly along [2 1 0] and next to nothing across it. The spins keep mostly to one axis, along [3 1 0]. Their component along it makes up 95% of their squared length, with each direction of k weighted by its splitting squared. The points that are equivalent to it, or nearly, have other axes, and over them all the share is 49%. Rashba's pattern makes up 1% of the spins' squared length, with the same weights.", "Spins at the conduction edge: the band's two branches lie within 1 meV of each other. Near Γ they have no splitting that is linear in k, or one with a coefficient under 0.05 eV Å. The fit gives about 0.013, which is too small to be resolved here."]}, "run_times": {"this_property": ["r²SCAN single point, 2 runs (7 atoms): 5 s (4×4×4 k-mesh) and 10 s (192 k-points) on 4 vCPUs (Intel Xeon).", "r²SCAN single point with band energies, 2 runs (7 atoms, 4×4×4 k-mesh): 8 s (bands at 24 k-points) and 12 s (bands at 75 k-points) on 4 vCPUs (Intel Xeon).", "r²SCAN+SOC single point with band energies (7 atoms, 4×4×4 k-mesh, with a search for the band edges over many further k-points): 19 s on 16 vCPUs (Intel Xeon).", "Together these used 7.4 vCPU-minutes."]}}